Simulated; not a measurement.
{"property": "how strain changes a hop's barrier", "host": "monoclinic ZrO2", "formula": "ZrO2", "defect": "an interstitial K", "symbol": "K_i", "method": "Plane-wave PAW DFT, in a supercell of 144 sites with one k-point away from Γ, Gaussian smearing of 0.01 eV and no symmetry, at 0 K and without vibrations, dispersion or spin–orbit coupling. The starts are the lowest form and the highest saddle of the lowest path for long-range travel that a search with elastic bands had found in r²SCAN, without strain and with an older build. r²SCAN relaxed the atoms to 0.005 eV/Å without strain, and to 0.01 at each strain of the series. The saddle, to twice those forces, came from a minimum-mode search that tested its curvature and order once but not its ends, and was mostly followed by relaxations across that mode and our own Newton steps along it. HSE06 and PBEsol each moved the atoms again, without strain. Each method has its own lattice and elastic constants, and its cutoff's middle is 570 eV in r²SCAN, 510 eV in HSE06 and 510 eV in PBEsol. Each relaxed cell was searched for lower electronic states. A strained one starts from the unstrained structure and magnetic order, so another form may come lower under strain. Dipoles come from the stress less the perfect supercell's, averaged over the defect's own symmetry. Charged formation energies have Kumagai and Oba's correction, with r²SCAN's static permittivity and its slope in the strain. Their dipoles take the band edge's own slope, in place of the program's estimated offset. A barrier is a plain difference of energies.", "known_error": "This kind missed its check against measurements. The main methods missed five measured migration volumes, all small, by 93% of their mean size on average. Only one was in a host with a gap, germanium, where r²SCAN has the right sign but over twice the size. No saddle's anisotropy was checked. A migration volume can depend on the supercell's size, mostly in oxides and Ge. In r²SCAN a larger supercell changed 13 of 77 migration volumes by over 10% and 0.5 Å³, with a median of 19% among those. Ten of them were among the 32 in oxides, and two among the five in Ge.", "definitions": "Strain and stress are positive in tension. The conventional cell's a lies along x and its b in the plane of x and y, and tensors are listed as xx, yy, zz, yz, xz and xy. The elastic dipole is minus the formation energy's slope in the strain, with the atoms' chemical potentials fixed. The relaxation volume is that energy's slope in the pressure, where 1 Å³ is 6.24 meV/GPa. It's the crystal's change of volume at a fixed number of sites. An atom's listed neighbours are only its nearest, and may leave out bonds that are over about a tenth longer. A charged defect's values depend on where its electrons go, and have the Fermi level tied to the valence band's top unless they name the conduction band. Where a strain splits either edge, dipoles and slopes take its mean. The barrier is the saddle's energy over the lowest form's, which needn't lie beside it, and leaves out the defect's formation. The migration dipole is the saddle's less the mean over the lowest form's orientations, and a positive migration volume means that pressure raises the barrier. Under biaxial strain the crystal is a film on the named plane with a free face, and under uniaxial stress a bar along the named direction with free sides, both by linear elasticity.", "notes": ["Another saddle on the path lay within 0.15 eV of this one, and could become the highest under strain.", "Another path's top lay within 0.15 eV of this saddle, and could come lower under strain.", "This charge needn't be the stable one at a given Fermi level.", "Without strain, one such path runs only along one line, or any equivalent one, and the search found none as low that spreads further."], "host_crystal": {"space_group": "P2_1/c", "a_b_c_Å": {"r²SCAN": [5.153, 5.225, 5.33], "HSE06": [5.15, 5.197, 5.323], "PBEsol": [5.128, 5.211, 5.296]}, "β_in_r²SCAN_degrees": 99.4, "volume_per_atom_Å3": {"r²SCAN": 11.8, "HSE06": 11.71, "PBEsol": 11.63}, "bulk_modulus_GPa": {"r²SCAN": 176, "HSE06": 203, "PBEsol": 170}, "elastic_constants_in_r²SCAN_GPa": {"C11": 320, "C12": 175, "C13": 88, "C15": 48, "C22": 399, "C23": 166, "C25": -6, "C33": 248, "C35": 9, "C44": 86, "C46": -10, "C55": 89, "C66": 130}, "band_gap_eV": {"r²SCAN": 4.15, "HSE06": 5.3, "PBEsol": 3.59}, "gap_under_pressure_meV_per_GPa": {"r²SCAN": 0.8, "HSE06": -3.6, "PBEsol": 6.0}}, "lowest_form": {"charge": 1, "net_spin_μB": 0, "structure_in_r²SCAN": {"point_group_within_0.1_Å": "1", "in_words": "One K lies between the sites, with 5 O at 2.24 to 2.41 Å, 1 Zr at 2.53 Å, 2 O at 2.67 to 2.69 Å, 3 Zr at 2.74 to 2.98 Å and 1 Zr at 3.19 Å. The host's other largest moves are O by 0.43 Å and O by 0.32 Å.", "nearest_atoms_Å": ["K 0.00 0.00 0.00", "O 0.70 1.32 -1.67", "O 1.23 -1.80 -0.57", "O -1.92 -1.14 0.60", "O -0.02 2.00 1.30", "O 0.56 -0.75 2.22", "Zr -1.29 0.41 2.14", "O -1.30 -1.16 -2.03", "O -2.26 1.42 0.30", "Zr 2.42 -0.06 -1.28", "Zr -0.71 2.68 -0.74", "Zr -0.68 -2.80 -0.76", "Zr -2.99 -0.08 -1.11"]}, "Bader_charges_and_volumes_in_r²SCAN": "K +0.70 e and 12.0 Å³; the perfect host's O -1.34 e and 12.7 Å³; the perfect host's Zr +2.69 e and 10.0 Å³", "elastic_dipole_eV": {"r²SCAN": [13.2, 20.6, 18.0, -0.6, -4.6, -1.6], "HSE06": [14.1, 21.2, 18.8, -0.3, -4.8, -1.6], "PBEsol": [12.1, 19.6, 16.9, -0.8, -4.3, -1.5]}, "relaxation_volume_Å3": {"r²SCAN": 15.8, "HSE06": 14.4, "PBEsol": 15.4}, "relaxation_volume_with_the_Fermi_level_at_the_conduction_band_Å3": {"r²SCAN": 15.9, "HSE06": 13.8, "PBEsol": 16.3}}, "saddle": {"charge": 1, "net_spin_μB": 0, "structure_in_r²SCAN": {"point_group_within_0.1_Å": "1", "in_words": "One K lies between the sites, with 6 O at 2.20 to 2.62 Å, 2 Zr at 2.70 Å, 1 Zr at 2.96 Å and 1 Zr at 3.12 Å. One Zr lies between the sites, with 6 O at 1.97 to 2.27 Å and 1 K at 2.70 Å. One O has 3 Zr at 2.01 to 2.13 Å, 1 K at 2.20 Å and 2 O at 2.36 to 2.39 Å, and lies 0.82 Å from a site of O, which in the perfect crystal has 4 neighbours at a mean 2.21 Å. A site of Zr, which in the perfect crystal has 7 neighbours at a mean 2.16 Å, is empty, with 6 O at 2.18 to 2.39 Å and 1 O at 3.04 Å from its middle. The host's other largest moves are O by 0.69 Å.", "nearest_atoms_Å": ["O -1.61 1.04 1.28", "K 0.44 0.68 0.57", "Zr 1.04 -0.79 -1.61", "O 1.32 -2.63 -0.96", "Zr -2.65 -0.54 1.98", "O 2.40 -0.17 -0.22", "O 1.70 -1.54 -3.40", "O -0.54 0.59 -1.67", "Zr -2.25 1.71 -0.63", "Zr -0.45 2.26 2.58", "O 2.18 0.84 -2.53", "O -0.85 -1.96 -2.02", "O 0.95 -1.49 1.80", "O -1.58 -2.04 0.84", "O -1.46 3.32 0.71", "O 1.44 1.07 2.68", "O -3.38 0.11 -0.04", "O 1.33 2.66 -0.89", "Zr 2.70 -0.58 2.01"]}, "Bader_charges_and_volumes_in_r²SCAN": "K +0.74 e and 13.2 Å³; Zr +2.54 e and 10.1 Å³; O -1.31 e and 11.0 Å³", "elastic_dipole_eV": {"r²SCAN": [26.2, 28.0, 26.0, 6.7, 0.4, -4.5], "HSE06": [27.7, 29.1, 28.3, 6.7, -0.2, -4.9], "PBEsol": [24.8, 26.9, 25.0, 6.4, 0.7, -4.3]}, "relaxation_volume_Å3": {"r²SCAN": 23.8, "HSE06": 22.3, "PBEsol": 23.3}, "relaxation_volume_with_the_Fermi_level_at_the_conduction_band_Å3": {"r²SCAN": 23.9, "HSE06": 21.7, "PBEsol": 24.3}}, "hop": {"largest_moves_between_its_ends": "K by (-1.0, -2.3, -0.2) Å", "barrier_eV": {"r²SCAN": 2.08, "HSE06": 2.07, "PBEsol": 1.99}, "migration_dipole_eV": {"r²SCAN": [13.1, 7.5, 8.0, 6.7, 5.0, -4.5], "HSE06": [13.6, 7.9, 9.5, 6.7, 4.6, -4.9], "PBEsol": [12.7, 7.3, 8.1, 6.4, 5.1, -4.3]}, "migration_volume_Å3": {"r²SCAN": 8.0, "HSE06": 8.0, "PBEsol": 7.9}, "slopes_of_the_barrier": {"meV_per_%_of_biaxial_strain": {"(0 0 1)": {"r²SCAN": -107, "HSE06": -106, "PBEsol": -104}}, "meV_per_%_of_strain_under_uniaxial_stress": {"[1 0 0]": {"r²SCAN": -67, "HSE06": -68, "PBEsol": -62}}}, "classical_rates_with_an_assumed_prefactor_of_1e13_per_s": {"at_400_°C": {"log10_of_hops_per_s": {"r²SCAN": -2.6, "HSE06": -2.5, "PBEsol": -1.9}, "factor_at_1_GPa_of_pressure": {"r²SCAN": 0.42, "HSE06": 0.42, "PBEsol": 0.43}, "range_of_the_methods_in_decades": 0.7}}}, "agreement_of_the_methods": "Each of the defect's volumes and slopes has 3 methods. Of the 7 that aren't close to zero, they agree on every sign, and their range is a median 9% of the largest size.", "series_in_r²SCAN": {"hydrostatic_pressure": {"volume_change_%": [-1.5, 0.0, 1.5], "pressure_GPa": [2.44, 0.0, -2.84], "lowest_form": {"mean_distance_from_K_to_its_5_nearest_O_Å": [2.312, 2.321, 2.331]}, "saddle": {"mean_distance_from_K_to_its_4_nearest_O_Å": [2.312, 2.324, 2.335]}, "barrier_eV": [2.212, 2.084, 1.942]}, "biaxial_strain_on_(0 0 1)": {"strain_%": [-2.0, -1.0, 0.0, 1.0, 2.0], "stress_GPa": [-7.99, -4.03, 0.0, 3.92, 7.67], "volume_change_per_unit_strain": 0.99, "lowest_form": {"mean_distance_from_K_to_its_5_nearest_O_Å": [2.321, 2.32, 2.321, 2.326, 2.332]}, "saddle": {"mean_distance_from_K_to_its_4_nearest_O_Å": [2.337, 2.329, 2.324, 2.32, 2.317]}, "barrier_eV": [2.277, 2.187, 2.084, 1.975, 1.862]}, "uniaxial_stress_along_[1 0 0]": {"strain_%": [-1.0, 0.0, 1.0], "stress_GPa": [-2.08, 0.0, 2.22], "volume_change_per_unit_strain": 0.52, "lowest_form": {"mean_distance_from_K_to_its_5_nearest_O_Å": [2.32, 2.321, 2.323]}, "saddle": {"mean_distance_from_K_to_its_4_nearest_O_Å": [2.322, 2.324, 2.326]}, "barrier_eV": [2.149, 2.084, 2.014]}}, "run_times": ["r²SCAN relaxation and search for lower states of the perfect supercell, in the DFT code (144 atoms): 147 s on 8 vCPUs (AMD EPYC).", "r²SCAN relaxation and search for lower states, in the DFT code (145 atoms): 160 s on 8 vCPUs (AMD EPYC).", "r²SCAN relaxations and searches for lower states under strain of the perfect supercell, in the DFT code, 3 runs (144 atoms): 333 to 593 s each on 8 vCPUs (AMD EPYC).", "r²SCAN relaxations and searches for lower states under strain, in the DFT code (145 atoms): 1,624 s on 8 vCPUs (AMD EPYC).", "r²SCAN saddle search and search for lower states, in the DFT code (145 atoms): 453 s on 8 vCPUs (AMD EPYC).", "r²SCAN saddle searches and searches for lower states under strain, in the DFT code (145 atoms): 1,778 s on 8 vCPUs (AMD EPYC).", "HSE06 relaxation and search for lower states of the perfect supercell, in the DFT code (144 atoms): 37 s on one H200.", "HSE06 relaxation and search for lower states, in the DFT code (145 atoms): 1,891 s on 16 vCPUs (AMD EPYC 9755).", "HSE06 saddle search and search for lower states, in the DFT code (145 atoms): 2,066 s on 16 vCPUs (AMD EPYC 9755).", "PBEsol relaxation and search for lower states of the perfect supercell, in the DFT code (144 atoms): 89 s on 8 vCPUs (AMD EPYC).", "PBEsol relaxation and search for lower states, in the DFT code (145 atoms): 106 s on 8 vCPUs (AMD EPYC).", "PBEsol saddle search and search for lower states, in the DFT code (145 atoms): 130 s on 8 vCPUs (Intel Xeon)."]}